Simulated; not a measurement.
{"material": "amorphous SiO₂/largely crystalline HfO₂ with an oxide layer of 50% Mg and 50% Tm, at 3.6×10¹⁴ cations/cm²", "family": "thinner and thicker dipole layers between amorphous silica and largely crystalline hafnia", "design": {"dopant": "Mg", "codopant": "Tm", "share": 50, "cations": 4}, "added_cations_1e14_per_cm2": {"Mg": 1.81, "Tm": 1.81}, "method": "Learned potentials made this structure. NEP89 quenched the two films, and PET-MAD relaxed them, and then, with every mass set to 25 u, melted the middle of the stack at 5000 K, held it at 3200 K for 4.5 ps, cooled it to 1400 K in 9 ps and then to 100 K, and relaxed it. r²SCAN in our DFT code at 500 eV (PAW, Γ point, dipole correction) then relaxed it for up to 12 steps, towards 0.12 eV/Å. Atoms tagged 0 stayed where the potentials put them, and those tagged 2 moved as one body. The undoped stacks' and crystalline oxides' values were calculated beforehand in our DFT code, with the same PAW files. A threshold shift is the vacuum step of a blank, which is the same stack with a layer of HfO₂, less this stack's. The learned potential is poor for open 4f shells, so it melted Lu in place of Tm, and only the DFT relaxation tells the two apart. There Tm is trivalent, with its 4f electrons held in the core, so their levels are left out of the gap. The blank's layer has as many cations as this one. What HSE06 adds to the blank is taken from a blank with eight. No cell was tested for whether bonds still join the silica to the hafnia.", "check_against_measurements": "At this dose the method failed its check. With La, Al and Y, mean shifts from the blank were 0.165 V off, where predicting no shift gives 0.166, though the three came out in the measured order. From the stack with no layer, which wasn't the check's zero, they were 0.05 V off. The measured values were interpolated or scaled from other doses, and the other elements and quantities are unchecked at this one. Measured with Mg alone, in other stacks: −0.2 V (Ritzenthaler et al., ICICDT 2015) and −0.5 V (Sato et al., VLSI Symposium 2008), both at unknown doses. No measured shift was compared for Tm.", "limits": "There is no silicon channel, gate metal or fixed charge, and the layer was put at the interface by hand. The potentials have no explicit long-range electrostatics. PET-MAD's energies favour large dipoles more than r²SCAN's do, so it probably exaggerates differences between layers. The slab's free faces can set its gap. The melt's height is fixed by an assumed volume for each oxide, which the added thickness mostly repeats.", "note": "This is one small glass. Its step scatters from glass to glass by 0.6 to 1.2 V, depending on the layer, so only the mean of many is a prediction. A state's shares are as our DFT code divides it among the atoms, and another division would give other shares.", "caution": "Some of these results are doubtful; see the notes after them.", "zero_of_the_shifts": "The blank only adds HfO₂ to HfO₂, which should shift nothing, yet its vacuum step lies 0.21 ± 0.05 V from that of the stack with no layer, for an unknown cause. So the zero of these shifts is unsure by about that much, and those from the blank were mostly more negative than the measured ones.", "threshold_shift_of_all_cells_V": {"mean": -0.26, "standard_error": 0.084, "cells": 127, "mean_from_the_stack_with_no_layer": -0.047}, "r2SCAN": {"vacuum_step_hafnia_less_silica_eV": -0.596, "slab_gap_eV": 3.862, "highest_filled_state_shares": {"O": 0.95, "Si": 0.0, "Hf": 0.03, "Mg": 0.01, "Tm": 0.01}, "lowest_empty_state_shares": {"O": 0.43, "Si": 0.01, "Hf": 0.56, "Mg": 0.0, "Tm": 0.0}, "threshold_shift_V": -0.801, "largest_force_left_eV_per_angstrom": 0.112, "dopants": {"Mg": {"effective_coordination_number": 3.84, "oxygen_bond_angstrom": 2.006, "share_of_its_oxygens_on_Si": 0.75, "share_of_its_oxygens_on_Hf": 0.88}, "Tm": {"effective_coordination_number": 4.41, "oxygen_bond_angstrom": 2.195, "share_of_its_oxygens_on_Si": 0.6, "share_of_its_oxygens_on_Hf": 0.8}}, "Si_O_Si_bridges": 36, "oxygens_on_one_Si": 24, "O_O_bonds": 0}, "structure_from_the_learned_potentials": {"cell_angstrom": [10.5, 10.5, 28.0], "elements": "O Si Si Si O O O Si O O O Si Si O Si O Si Si Si O Si O O Si O O O Si Si O O O O O Si O O Si O O Si O O O O Si O O Si O O O O Si O Si O O O Si Si O O Si O O O O O O O O O O O O O O O Hf O O O Hf O O O Hf O O Hf O Hf O O O O Hf O O O Hf O O Hf O O Hf Hf Hf O O O Hf O Hf O O O O O Hf Hf Hf Hf O O O Hf Hf O O Hf O O O Hf Hf Hf O Hf O O O Mg O O O O Tm Mg Tm O", "tags": "001111000001101110010001101001100011101001111100110101001111100011011110122121111112121212212111211222211221211221212212121221111222122211212221111111111", "positions_angstrom": [[3.377, 3.662, 6.081], [4.443, 4.417, 7.065], [7.332, 6.758, 9.176], [10.395, 2.264, 18.903], [4.372, 9.38, 13.427], [10.104, 8.824, 11.735], [4.053, 10.207, 8.529], [3.452, 9.07, 7.526], [10.32, 10.194, 5.894], [0.429, 7.787, 7.177], [9.6, 4.135, 7.392], [9.688, 1.034, 14.603], [4.472, 0.393, 9.899], [0.727, 4.237, 5.437], [9.542, 7.303, 16.936], [3.194, 1.174, 10.43], [8.793, 9.112, 10.754], [1.226, 7.245, 8.526], [0.24, 4.218, 8.511], [1.142, 6.781, 12.698], [5.361, 7.169, 7.009], [0.87, 9.965, 8.349], [9.397, 2.346, 5.403], [3.712, 3.895, 16.336], [0.63, 1.464, 10.153], [4.699, 8.564, 6.622], [7.561, 3.108, 10.533], [9.644, 3.925, 5.805], [10.428, 0.563, 9.024], [7.595, 9.446, 11.73], [6.19, 1.848, 12.43], [4.219, 6.012, 6.942], [7.773, 5.666, 8.036], [6.551, 6.678, 6.017], [1.922, 1.946, 10.958], [2.226, 3.517, 10.524], [9.863, 4.139, 9.882], [0.819, 9.331, 6.849], [3.064, 4.355, 13.254], [2.749, 7.837, 8.364], [1.814, 3.294, 6.283], [8.341, 7.928, 9.661], [1.798, 1.913, 12.536], [8.949, 10.114, 14.339], [0.316, 6.398, 16.514], [1.001, 8.0, 11.607], [6.019, 4.172, 6.672], [0.948, 5.666, 8.622], [6.136, 2.5, 10.985], [5.685, 1.455, 9.806], [9.992, 1.498, 7.771], [8.443, 7.14, 15.65], [1.41, 1.772, 5.873], [3.704, 4.229, 10.136], [2.364, 9.515, 6.398], [7.235, 5.285, 6.527], [2.425, 8.821, 11.672], [3.379, 5.616, 10.853], [0.831, 7.578, 10.048], [8.428, 4.462, 10.643], [4.015, 8.733, 11.968], [4.112, 3.984, 8.589], [5.928, 7.349, 8.537], [10.37, 1.303, 6.189], [7.358, 5.682, 10.4], [8.958, 4.824, 12.116], [1.483, 3.366, 7.881], [9.184, 10.346, 9.747], [4.85, 9.821, 11.047], [6.398, 5.566, 13.711], [4.872, 7.397, 11.817], [8.346, 4.826, 5.41], [6.435, 2.083, 17.159], [3.345, 5.253, 20.779], [10.344, 0.002, 20.776], [0.776, 1.171, 15.007], [6.844, 7.78, 20.589], [7.003, 4.45, 17.805], [8.854, 1.696, 18.802], [3.165, 7.653, 18.508], [5.132, 6.478, 18.958], [6.164, 9.931, 15.179], [1.176, 1.356, 18.748], [10.345, 3.779, 22.165], [1.806, 6.249, 18.976], [8.593, 2.485, 22.536], [1.953, 8.577, 15.047], [1.594, 1.115, 21.059], [0.55, 4.314, 14.024], [5.094, 7.737, 22.544], [3.345, 3.777, 22.161], [5.055, 1.28, 18.978], [5.096, 1.114, 21.059], [3.473, 2.49, 15.541], [8.266, 4.299, 15.518], [9.863, 8.908, 16.749], [3.343, 2.526, 20.575], [4.639, 5.648, 12.737], [1.943, 9.083, 18.311], [1.598, 4.925, 22.595], [3.344, 10.499, 20.773], [8.594, 6.371, 21.076], [1.594, 2.485, 22.529], [3.906, 3.725, 17.928], [9.177, 3.92, 13.782], [8.595, 10.182, 22.593], [10.345, 5.255, 20.783], [4.263, 8.532, 15.312], [10.344, 9.034, 22.171], [8.283, 2.974, 17.163], [3.749, 6.799, 14.109], [5.095, 2.484, 22.531], [10.337, 2.53, 20.578], [6.531, 7.796, 18.465], [5.095, 4.924, 22.594], [7.947, 9.136, 15.773], [10.336, 7.782, 20.59], [8.592, 7.738, 22.551], [2.269, 4.648, 16.039], [6.843, 2.528, 20.576], [3.273, 7.123, 16.545], [8.594, 1.118, 21.061], [6.674, 5.646, 15.659], [5.097, 6.366, 21.072], [6.846, 3.777, 22.164], [4.947, 9.03, 18.459], [10.258, 3.588, 17.95], [4.995, 4.663, 15.769], [5.456, 0.184, 17.365], [3.345, 9.033, 22.168], [6.847, 5.253, 20.781], [1.596, 10.18, 22.59], [1.903, 6.618, 14.993], [5.094, 10.18, 22.59], [1.592, 7.738, 22.543], [8.596, 4.926, 22.597], [2.012, 2.88, 14.25], [5.632, 3.228, 18.678], [6.845, 9.032, 22.17], [8.915, 1.617, 15.903], [1.595, 6.368, 21.073], [6.846, 10.5, 20.776], [3.342, 7.778, 20.587], [7.252, 9.644, 17.59], [1.698, 5.048, 11.943], [9.34, 2.034, 13.364], [4.988, 3.715, 11.05], [8.553, 7.008, 18.224], [3.752, 10.167, 16.359], [1.447, 10.038, 16.62], [1.126, 5.018, 17.691], [6.326, 10.389, 13.0], [6.022, 7.516, 16.3]]}, "structure_after_r2SCAN": {"cell_angstrom": [10.5, 10.5, 28.0], "elements": "O Si Si Si O O O Si O O O Si Si O Si O Si Si Si O Si O O Si O O O Si Si O O O O O Si O O Si O O Si O O O O Si O O Si O O O O Si O Si O O O Si Si O O Si O O O O O O O O O O O O O O O Hf O O O Hf O O O Hf O O Hf O Hf O O O O Hf O O O Hf O O Hf O O Hf Hf Hf O O O Hf O Hf O O O O O Hf Hf Hf Hf O O O Hf Hf O O Hf O O O Hf Hf Hf O Hf O O O Mg O O O O Tm Mg Tm O", "tags": "001111000001101110010001101001100011101001111100110101001111100011011110122121111112121212212111211222211221211221212212121221111222122211212221111111111", "positions_angstrom": [[3.377, 3.662, 6.081], [4.443, 4.417, 7.065], [7.315, 6.734, 9.188], [10.125, 2.162, 18.915], [4.383, 9.283, 13.42], [10.1, 8.853, 11.713], [4.053, 10.207, 8.529], [3.452, 9.07, 7.526], [10.32, 10.194, 5.894], [0.429, 7.787, 7.177], [9.6, 4.135, 7.392], [9.264, 1.136, 14.665], [4.438, 0.316, 9.959], [0.727, 4.237, 5.437], [9.308, 7.282, 16.76], [3.168, 1.022, 10.63], [8.776, 9.105, 10.728], [1.226, 7.245, 8.526], [0.24, 4.218, 8.511], [1.044, 6.758, 12.683], [5.361, 7.169, 7.009], [0.87, 9.965, 8.349], [9.397, 2.346, 5.403], [3.471, 3.861, 16.28], [0.647, 1.452, 10.13], [4.699, 8.564, 6.622], [7.536, 3.072, 10.652], [9.644, 3.925, 5.805], [10.428, 0.563, 9.024], [7.55, 9.45, 11.657], [6.052, 1.776, 12.458], [4.219, 6.012, 6.942], [7.773, 5.666, 8.036], [6.551, 6.678, 6.017], [1.907, 1.911, 10.991], [2.269, 3.441, 10.489], [9.835, 4.089, 9.853], [0.819, 9.331, 6.849], [2.799, 4.398, 13.273], [2.749, 7.837, 8.364], [1.814, 3.294, 6.283], [8.356, 7.873, 9.677], [1.564, 1.992, 12.534], [8.468, 10.251, 14.238], [0.098, 6.385, 16.423], [0.976, 7.993, 11.604], [6.019, 4.172, 6.672], [0.948, 5.666, 8.622], [6.086, 2.459, 11.029], [5.612, 1.426, 9.847], [9.992, 1.498, 7.771], [8.232, 7.192, 15.466], [1.41, 1.772, 5.873], [3.707, 4.218, 10.141], [2.364, 9.515, 6.398], [7.235, 5.285, 6.527], [2.453, 8.704, 11.689], [3.333, 5.59, 10.867], [0.82, 7.576, 10.044], [8.407, 4.44, 10.637], [4.05, 8.606, 11.974], [4.112, 3.984, 8.589], [5.928, 7.349, 8.537], [10.37, 1.303, 6.189], [7.285, 5.614, 10.366], [9.032, 4.927, 12.026], [1.483, 3.366, 7.881], [9.175, 10.328, 9.712], [4.857, 9.652, 10.992], [6.434, 5.303, 13.804], [4.903, 7.243, 11.915], [8.346, 4.826, 5.41], [6.14, 2.041, 17.21], [3.08, 5.136, 20.79], [10.079, -0.115, 20.787], [0.372, 1.234, 14.972], [6.579, 7.664, 20.6], [6.659, 4.396, 17.814], [8.576, 1.618, 18.852], [2.901, 7.529, 18.494], [4.879, 6.401, 18.972], [5.902, 9.95, 15.31], [0.886, 1.229, 18.705], [10.08, 3.662, 22.176], [1.535, 6.131, 18.972], [8.328, 2.369, 22.547], [1.819, 8.547, 15.022], [1.33, 0.999, 21.069], [0.21, 4.394, 14.18], [4.829, 7.621, 22.555], [3.08, 3.661, 22.172], [4.761, 1.203, 19.005], [4.831, 0.998, 21.07], [3.164, 2.479, 15.474], [8.139, 4.311, 15.739], [9.654, 8.901, 16.661], [3.078, 2.41, 20.586], [4.56, 5.538, 12.867], [1.671, 8.951, 18.249], [1.333, 4.809, 22.606], [3.08, 10.383, 20.784], [8.33, 6.254, 21.087], [1.329, 2.368, 22.54], [3.657, 3.658, 17.868], [8.807, 4.228, 13.828], [8.33, 10.065, 22.603], [10.08, 5.138, 20.794], [4.017, 8.534, 15.323], [10.079, 8.918, 22.182], [7.998, 2.903, 17.23], [3.636, 6.758, 14.121], [4.83, 2.367, 22.542], [10.072, 2.414, 20.588], [6.266, 7.749, 18.478], [4.83, 4.808, 22.605], [7.703, 9.194, 15.86], [10.071, 7.665, 20.601], [8.327, 7.622, 22.562], [2.035, 4.637, 16.022], [6.578, 2.412, 20.587], [3.08, 7.059, 16.526], [8.329, 1.002, 21.072], [6.48, 5.57, 15.83], [4.832, 6.25, 21.083], [6.581, 3.661, 22.175], [4.657, 8.94, 18.422], [10.002, 3.494, 17.972], [4.742, 4.641, 15.684], [5.185, 0.129, 17.385], [3.08, 8.917, 22.179], [6.582, 5.137, 20.792], [1.331, 10.064, 22.6], [1.733, 6.561, 14.931], [4.829, 10.064, 22.601], [1.327, 7.622, 22.554], [8.332, 4.81, 22.607], [1.652, 2.947, 14.266], [5.312, 3.148, 18.724], [6.58, 8.916, 22.181], [8.544, 1.372, 16.099], [1.33, 6.251, 21.084], [6.581, 10.384, 20.787], [3.077, 7.662, 20.598], [6.995, 9.615, 17.684], [1.613, 5.075, 11.814], [8.84, 2.307, 13.616], [4.965, 3.7, 11.082], [8.248, 6.965, 17.998], [3.474, 10.178, 16.37], [1.231, 10.061, 16.644], [0.815, 4.975, 17.633], [6.375, 10.349, 13.081], [5.837, 7.468, 16.323]]}, "notes_on_the_results": {"known_limit": "Where our DFT code holds a lanthanide's 4f shell in the core, it uses pslibrary's PAW files with an added f projector. That projector was set by agreement with VASP, so a repeat in VASP isn't wholly independent. "}, "run_times": ["melt and quench of 2 cells with the learned potential PET-MAD, 64 runs (153 atoms): 1,889 to 3,567 s each on 4 vCPUs (AMD EPYC, Intel Xeon).", "r²SCAN relaxation in our DFT code, 128 runs (153 atoms): 100 to 646 s each on 16 vCPUs (AMD EPYC, Intel Xeon).", "HSE06 single point in our DFT code, 4 runs (153 atoms): 414 to 759 s each on 16 vCPUs (AMD EPYC)."]}